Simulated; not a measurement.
{"formula": "LaS2", "space_group": "Pnma", "property": "vacancy", "of": {"defect": "S vacancy", "site": ["S", "4c", 0.0995, 0.25, 0.6591], "charge": 0}, "method": {"name": "r²SCAN supercell, relaxed in a fixed cell", "program": "dft", "known_error": "In 25 pure metals the vacancy's energy was 0.3 eV from the measured one on average and up to 1.1 eV off, and five vacancies other than O's in compounds with a gap were 0.2 to 1.1 eV too low; no alloy or metallic compound was checked, and of magnetic compounds only two oxides, whose O vacancies were 0.3 and 0.9 eV too high."}, "notes": ["It is in a supercell of 96 atoms that repeats every 11.7 Å.", "In the compound the chemical potential of S is at most its element's, and wherever it is lower, the vacancy costs less by as much.", "Only the neutral defect was calculated, though in a crystal with a gap a charged one may cost less.", "An element's sites are numbered in the order in which the structure lists them."], "structure": {"cell": {"a": 8.185, "b": 16.42, "c": 4.165}, "sites": [["La", "8d", 0.1301, 0.1116, 0.2161], ["S", "4c", 0.0995, 0.25, 0.6591], ["S", "4c", 0.3939, 0.25, 0.1432], ["S", "8d", 0.1255, 0.5672, 0.2378]], "relaxed_in": "r²SCAN", "starting_structure": "a calculated one from the Materials Project"}, "values": {"formation_energy_with_its_atom_put_in_its_element_eV": 0.97, "the_same_with_no_atom_moved_eV": 1.41, "element_as": "orthorhombic S₈ (space group Fddd)", "change_of_net_moment_muB": 0.0}, "ground_state": {"method": "r²SCAN", "program": "dft", "energy_above_hull_meV_per_atom": 0, "magnetic_order": "none"}, "notes_on_the_results": {"notes": ["Of the sites that DFT relaxed, the cheapest is S1.", "Relaxing moves the nearest atom, S, by 0.19 Å inwards.", "The crystal's gap in r²SCAN is 0.92 eV, and the vacancy leaves no level deep in it, and no free electrons or holes.", "A learned potential (PET-OMat) gave DFT its first guesses, and found no other low minimum by pushing the atoms around this vacancy. Also relaxed: S2, 0.03 eV higher (its largest move is S's 0.18 Å). A further site was relaxed only with that potential, which puts S3 higher, though it can misrank them.", "The remaining notes are on the crystal's structure and ground state.", "The crystal's relaxation began in space group Pna2_1 with 24 atoms in the primitive cell, and ended within 0.03 Å of the higher symmetry of space group Pnma.", "At its size, the gap in r²SCAN is typically 20 to 40% too narrow, by our tests, and can be under half the real one."]}, "run_times": {"this_property": ["The learned potential PET-OMat, relaxations of a supercell with a vacancy (95 atoms, 3 defect positions): 25 s on 16 vCPUs (Intel Xeon).", "r²SCAN relaxation in a fixed cell, 3 runs (4 k-points): from 42 s to 89 s (both of those: 95 atoms, 4 steps) on 16 vCPUs (Intel Xeon), summing to 2.9 min.", "r²SCAN single point, 9 runs: from 26 s (24 atoms, 128 k-points) to 2.9 min (95 atoms, 32 k-points) on 16 vCPUs (Intel Xeon), summing to 12 min.", "r²SCAN single point (24 atoms, 16 k-points): 20 s on 4 vCPUs (AMD EPYC).", "Together these used 4.0 vCPU-hours.", "Its runs, timed or not, include those on the perfect crystal, but not any shared ones behind its element's energy."]}}